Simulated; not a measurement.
{"formula": "CsFe3(SeO3)2F6", "space_group": "P-3m1", "property": "electric field gradients and quadrupole couplings", "method": {"name": "r²SCAN+U (U = 2.5 eV on Fe)", "program": "dft", "known_error": "In our tests on 74 crystals, none a known magnet or with a U, 83 quadrupole couplings lay typically 10% from the measured ones, but small ones can be far off, and in four salts with nearly degenerate d orbitals Fe's Mössbauer splittings were mostly 1.6 to 3 times too large."}, "notes": ["The gradients are for atoms at rest. Vzz is the tensor's principal value of largest size. A coupling is the size of eQVzz/h, for the isotope's tabulated quadrupole moment Q (Stone, IAEA, INDC(NDS)-0833, 2021). A site's number counts its element's sites in the structure's order.", "The gradients are those of the magnetic state, whose order, uneven filling of the orbitals or slight distortion can give a site a gradient or an asymmetry that the structure's symmetry forbids. Where it makes a site's atoms differ, the largest is given. An NQR line leaves out the hyperfine field of that order, which would split it.", "The remaining notes are on the crystal's structure and ground state.", "In our tests on oxides, the gap in r²SCAN with a U missed measured ones by 0.5 eV on average, and was about as often too wide as too narrow.", "r²SCAN+U can choose the wrong magnetic order, or give one to a crystal that really has none."], "caution": "The crystal's structure or ground state is in some doubt; see the notes after the results.", "structure": {"cell": {"a": 5.48, "c": 10.598}, "sites": [["Cs", "1a", 0, 0, 0], ["Fe", "1b", 0, 0, 0.5], ["Fe", "2d", "1/3", "2/3", 0.2775], ["Se", "2d", "1/3", "2/3", 0.7436], ["O", "6i", 0.4917, 0.5083, 0.8202], ["F", "6i", 0.1667, 0.8333, 0.3947]], "relaxed_in": "r²SCAN+U (U = 2.5 eV on Fe)", "starting_structure": "a calculated one from the Open Quantum Materials Database"}, "values": {"sites": {"Cs": {"Vzz_1e21_V_per_m2": 2.73, "asymmetry": 0.0, "isotope": "133Cs", "quadrupole_coupling_size_MHz": 0.226, "highest_NQR_line_MHz": 0.048}, "Fe1": {"Vzz_1e21_V_per_m2": 0.106, "asymmetry": 0.0}, "Fe2": {"Vzz_1e21_V_per_m2": 3.93, "asymmetry": 0.0}, "Se": {"Vzz_1e21_V_per_m2": -34.4, "asymmetry": 0.0}, "O": {"Vzz_1e21_V_per_m2": 13.5, "asymmetry": 0.27, "Vzz_axis": "towards a neighbouring Se", "isotope": "17O", "quadrupole_coupling_size_MHz": 8.38, "highest_NQR_line_MHz": 2.48}, "F": {"Vzz_1e21_V_per_m2": 11.8, "asymmetry": 0.07}}}, "ground_state": {"method": "r²SCAN+U", "program": "dft", "energy_above_hull_meV_per_atom": 0, "magnetic_order": "ferrimagnetic", "kind_of_order_is_decided_in_this_method": false}, "notes_on_the_results": {"notes": ["By Löwdin's projections, O's p orbital along the axis of Vzz holds 1.42 electrons, and the two across it 1.78 each on average. These counts move charge from anions to cations, so they compare only between sites with like neighbours, and to about 0.03 electron. In our tests such counts followed large changes of a gradient, but not always those of about 10%.", "The remaining notes are on the crystal's structure and ground state.", "The magnetic order is undecided, since the lowest states are too close to rank with confidence."]}, "run_times": {"this_property": ["r²SCAN+U single point with electric field gradients (18 atoms, 196 k-points, spin-polarised): 30 s on 16 vCPUs (AMD EPYC).", "r²SCAN+U single point (18 atoms, 196 k-points, spin-polarised): 33 s on 16 vCPUs (AMD EPYC).", "Together these used 17 vCPU-minutes."]}}